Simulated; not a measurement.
{"formula": "CoNi3", "space_group": "P4/mmm", "property": "magnetic moments under pressure", "method": {"name": "r²SCAN, from cells of slightly less and more volume with the shape and atoms relaxed, at 0 K", "program": "dft", "known_error": "In our tests of r²SCAN on three strongly magnetic metals, the net moment's fall with pressure was within 12% of the measured one in two of them, but three times too small in YFe₂, and in 29 crystals whose d ln m/d ln V was 1 or more, another meta-GGA found no magnetic order in half, and typically differed by a factor of two in the rest."}, "notes": ["The remaining notes are on the crystal's structure and ground state.", "r²SCAN puts the magnetic metals Cr, Fe and Co too low in energy beside many of their compounds, so one that has been made can seem unstable, most of all where that element is among its competing phases.", "r²SCAN can give a metal moments that are too large, or that the real one lacks, and can choose the wrong order."], "values": {"log_moment_slope_with_log_volume": 0.62, "hydrostatic_bulk_modulus_GPa": 221}, "structure": {"cell": {"a": 2.447, "c": 7.044}, "sites": [["Co", "1a", 0, 0, 0], ["Ni", "1b", 0, 0, 0.5], ["Ni", "2h", 0.5, 0.5, 0.2503]], "relaxed_in": "r²SCAN", "starting_structure": "a calculated one from the Alexandria database"}, "ground_state": {"method": "r²SCAN", "program": "dft", "energy_above_hull_meV_per_atom": 11, "magnetic_order": "ferromagnetic"}, "notes_on_the_results": {"notes": ["With 2% less and more volume (steps of 0.02 in ln V), and the shape and atoms relaxed, in the same magnetic order, the pressure changes by +4.64 and −4.21 GPa, which is a bulk modulus of 221 GPa. Each 1% of volume changes a by 0.32% and c by 0.36%.", "The integral of the spin density's size, which is 1.20 μB per atom, changes by −1.26% when squeezed and by +1.21% when stretched, so d ln m/d ln V is 0.62. The net moment changes by −0.040 and +0.038 μB per formula unit."]}, "run_times": {"this_property": ["r²SCAN relaxation in a fixed cell, 7 runs (4 atoms, 5,054 k-points, spin-polarised): from 14 s (1 step) to 22 s (3 steps) on 16 vCPUs (AMD EPYC), summing to 2.0 min."]}}